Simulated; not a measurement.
{"formula": "Sr2BiSbO6", "space_group": "Pn-3", "property": "band gap under pressure", "method": {"name": "r²SCAN, from cells of slightly less and more volume with the shape and atoms relaxed, at 0 K", "program": "dft", "known_error": "In our tests of r²SCAN on nine mostly stiff crystals without moments, the gap's dE/d ln V was on average 1.0 eV from the measured one and its dE/dP 7 meV per GPa, though a soft crystal's error per GPa can be many times that."}, "notes": ["The slopes leave out spin–orbit coupling, which can change them.", "The remaining notes are on the crystal's structure and ground state.", "With spin–orbit coupling a gap in r²SCAN is usually too narrow, so it needn't be nearer the real one than the gap without."], "caution": "Some of these results are doubtful; see the notes after them.", "structure": {"origin_choice": 2, "cell": {"a": 8.415}, "sites": [["Sr", "2a", 0.25, 0.25, 0.25], ["Sr", "6d", 0.25, 0.75, 0.75], ["Bi", "4b", 0, 0, 0], ["Sb", "4c", 0.5, 0.5, 0.5], ["O", "24h", 0.0348, 0.5423, 0.7695]], "relaxed_in": "r²SCAN", "starting_structure": "a calculated one from the Materials Project"}, "values": {"gap_slope_with_pressure_meV_per_GPa": 14.9, "gap_slope_with_log_volume_eV": -2.06, "least_direct_gap_slope_with_log_volume_eV": -3.14, "hydrostatic_bulk_modulus_GPa": 138}, "ground_state": {"method": "r²SCAN", "program": "dft", "energy_above_hull_meV_per_atom": 41, "band_gap_eV": 2.51, "band_gap_with_spin_orbit_eV": 2.09, "magnetic_order": "none"}, "notes_on_the_results": {"notes": ["With 2% less and more volume (steps of 0.02 in ln V), and the shape and atoms relaxed, the pressure changes by +2.89 and −2.63 GPa, which is a bulk modulus of 138 GPa.", "The r²SCAN gap changes by +40 meV when squeezed and by −42 meV when stretched, so dE/d ln V is −2.06 eV and dE/dP is 14.9 meV per GPa.", "The least direct gap changes by +61 meV when squeezed and by −65 meV when stretched, so its dE/d ln V is −3.14 eV and its dE/dP is 22.7 meV per GPa.", "A small strain leads to a lower energy, so the structure may be unstable, and these results are for it with its symmetry kept.", "The remaining notes are on the crystal's structure and ground state.", "Another structure of this formula, one from Alexandria in space group P2_1/c, lies 37 meV per atom below the crystal.", "The ground state's band edges weren't searched for again with spin–orbit coupling, so its gap with that may be too wide.", "Without spin–orbit coupling, a wide gap in r²SCAN of an oxide of Bi is typically within about 10% of the measured edge of absorption."]}, "run_times": {"this_property": ["r²SCAN relaxation in a fixed cell, 3 runs (40 atoms, 5×5×5 k-mesh): from 12 s (1 step) to 33 s (3 steps) on 16 vCPUs, summing to 72 s.", "r²SCAN single point with band energies, 3 runs (40 atoms, 3×3×3 k-mesh, bands at 7 k-points): 13 to 18 s each on 16 vCPUs (Intel Xeon), summing to 44 s.", "Together these used 31 vCPU-minutes."]}}